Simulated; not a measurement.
{"formula": "Sr5Bi2OS", "space_group": "P4/mmm", "property": "relaxed structure and formation energy", "method": {"name": "r²SCAN+rVV10", "program": "our DFT code"}, "notes": ["A learned potential took the relaxation's first steps, and DFT finished it. No distortion of lower symmetry was looked for, except any that an order of spins or orbitals brings, so the crystal may be unstable against one.", "The values with spin–orbit coupling rest on a further run, with no atom moved. All the others leave it out. In our tests on six compounds, our DFT code and VASP differed by 0.01 eV per atom on average in the coupling's effect on the formation energy.", "The hull is built from a list of measured and predicted phases of these elements, in the same method. Most of those were relaxed by a learned potential and then loosely by DFT, which in a few left the potential's cell as it was.", "Without spin–orbit coupling, which lowers free atoms of Tl, Pb, Bi and Po, the cohesive energy is too high.", "A label such as Sr1 counts that element's sites, in the structure's order.", "Our list of phases has no other structure of this formula, so none was compared.", "Without spin–orbit coupling, the gap in r²SCAN+rVV10 of a compound of Pb, Bi or Po can be far wider than the real one, as it is in PbTe and Bi₂Te₃.", "With spin–orbit coupling a gap in r²SCAN+rVV10 is usually too narrow, so it needn't be nearer the real one than the gap without."], "values": {"formation_energy_eV_per_atom": -1.829, "energy_above_hull_meV_per_atom": 76, "cohesive_energy_eV_per_atom": 4.13, "band_gap_eV": 1.21, "gap_is_direct": true, "least_direct_gap_eV": 1.21, "density_g_per_cm3": 5.37, "volume_Å3_per_atom": 31.08, "magnetic_order": "none", "formation_energy_with_spin_orbit_eV_per_atom": -1.814, "band_gap_with_spin_orbit_eV": 0.68, "least_direct_gap_with_spin_orbit_eV": 0.68, "dimensions_of_bonding": 3, "is_polar": false, "nearest_neighbours_Å": {"Sr–O": 2.44, "Sr–S": 2.88, "Sr–Bi": 3.39}, "neighbours": {"Sr1": "2 Bi at 3.39 Å and 4 S at 3.46 Å", "Sr2": "2 O at 2.44 Å (180° apart), 4 Sr at 3.46 Å and 4 Bi at 3.47 Å", "Sr3": "1 S at 2.88 Å, 1 O at 2.98 Å (S–Sr–O 180°) and 4 Bi at 3.49 Å", "Bi": "9 Sr (1 at 3.39, 4 at 3.47 and 4 at 3.49 Å)", "O": "6 Sr (4 at 2.44 and 2 at 2.98 Å) [OSr₆ octahedron, uneven bonds]", "S": "6 Sr (2 at 2.88 and 4 at 3.46 Å, the nearest two 180° apart) [SSr₆ octahedron, uneven bonds]"}, "lowest_mixture_of_other_formulas": [{"formula": "Sr4Bi2O", "space_group": "I4mm", "share_of_atoms": 0.778, "formation_energy_eV_per_atom": -1.739, "structure_is_from": "the Materials Project"}, {"formula": "SrS", "space_group": "Fm-3m", "share_of_atoms": 0.222, "formation_energy_eV_per_atom": -2.489, "structure_is_from": "the Materials Project"}], "energy_above_that_mixture_meV_per_atom": 76}, "structure": {"cell": {"a": 4.886, "c": 11.716}, "sites": [["Sr", "1a", 0, 0, 0], ["Sr", "2e", 0, 0.5, 0.5], ["Sr", "2h", 0.5, 0.5, 0.2458], ["Bi", "2g", 0, 0, 0.2895], ["O", "1d", 0.5, 0.5, 0.5], ["S", "1c", 0.5, 0.5, 0]], "relaxed_in": "r²SCAN+rVV10", "before_relaxation": {"source": "a calculated one from the Alexandria database", "space_group": "P4/mmm", "cell": {"a": 4.948, "c": 11.837}, "sites": [["Sr", "1a", 0, 0, 0], ["Sr", "2e", 0, 0.5, 0.5], ["Sr", "2h", 0.5, 0.5, 0.244], ["Bi", "2g", 0, 0, 0.2886], ["O", "1d", 0.5, 0.5, 0.5], ["S", "1c", 0.5, 0.5, 0]]}}, "notes_on_the_results": {"notes": ["Through its 4 S, Sr1 shares edges with 4 Sr, and corners with 12 Sr (Sr–S–Sr 90 to 180°). Through its 2 O, Sr2 shares corners with 10 Sr (Sr–O–Sr 90 to 180°). Through its 1 O and 1 S, Sr3 shares corners with 10 Sr (Sr–O/S–Sr 90 to 180°). That count leaves out Bi.", "The formation energy is relative to fcc Sr (ferromagnetic in r²SCAN+rVV10, unlike the real metal; the moments lower that metal by about 8 meV per Sr atom), rhombohedral Bi, O₂ molecules and orthorhombic S₈.", "No moments survive from a start with parallel spins.", "The band gap is direct, at Γ."], "on_the_method": {"known_error": "On compounds with a large volume per atom in our tests, it missed measured formation enthalpies by 0.06 eV per atom and volumes by 1.7% on average. Its competing phases and elements may have used any of our builds. Put on one zero, their energies agreed within 0.13 meV per atom in nine of ten, but about one magnetic run in fifty ended in another state."}}, "run_times": {"relaxation_and_ground_state": ["The learned potential PET-MAD, first guess at the structure, which DFT may not use (9 atoms): 15 s on 4 vCPUs (AMD EPYC).", "Our DFT code, r²SCAN+rVV10 single point, 3 runs (9 atoms): from 9 s (32 k-points, spin-polarised) to 10 s (32 k-points) on 4 vCPUs (AMD EPYC), summing to 29 s.", "Our DFT code, r²SCAN+rVV10 relaxation (9 atoms, 32 k-points, 5 steps): 12 s on 4 vCPUs (AMD EPYC).", "Our DFT code, r²SCAN+rVV10 single point with band energies, 2 runs (9 atoms, 32 k-points): 11 s (bands at 7 k-points) and 17 s (bands at 46 k-points) on 4 vCPUs (AMD EPYC).", "Our DFT code, r²SCAN+rVV10+SOC single point with band energies, 2 runs (9 atoms, 32 k-points): 9 s (with a search for the band edges over many further k-points) and 11 s (bands at 9 k-points) on 16 vCPUs (AMD EPYC).", "Together these used 11 vCPU-minutes."]}}